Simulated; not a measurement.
{"material": "amorphous Al₂₉Hf₂₈La₂₇Y₁₆ oxide", "family": "amorphous high-κ oxides", "design": {"base": "Hf", "second": "La", "second_percent": 27, "third": "Al", "third_percent": 29, "fourth": "Y", "fourth_percent": 16, "nitrogen": 0}, "nominal_atomic_percent": {"Al": 10.98, "Hf": 10.61, "La": 10.23, "O": 62.12, "Y": 6.06}, "method": "One cell of this glass, which learned potentials quenched from the melt and DFT then relaxed. One cell's values scatter about the glass's. Springs kept the hot anions from pairing. So fast a quench leaves more disorder than a real glass has, and the composition may really crystallise or unmix. VASP then calculated the cells in r²SCAN+rVV10 at one k-point, without spin. A cell counts as relaxed if no force is over 0.15 eV/Å. A learned potential proposes how the ions follow a strain or a field, and directions in which it slides are pinned. That can leave one cell's modulus a fifth too high. The moduli are Voigt's averages, an upper bound. Neighbours are counted within 1.32 times the cation's usual distance to its three nearest anions, and their means are over the cations. The mean bond length averages each kind of bond's median. The formation energy is from the elements' crystals and molecules, whose runs had their own cutoff and k-meshes, with no correction. The electrons' responses are plain r²SCAN's. The spectrum is of independent electrons on a finer mesh, with the empty bands raised by HSE06's shift. Tauc's line is fitted where α is 30,000 to 200,000 per cm, and no gap is given where it ends well below the cells' lowest transitions. The index is at 633 nm, from ε∞ in a finite field, with that spectrum's dispersion.", "check_against_measurements": {"summary": "Against measurements on dense films and bulk glasses of oxides and oxynitrides, this method's mean error, and its root-mean-square error in a change, were: density 1% low and 5% (45 cases); Young's modulus 18% low and 21% (29 cases); index 1% high and 3% (34 cases); dielectric constant κ 3% low and 37% (76 cases); Tauc gap 13% low and 23% (31 cases, and 1 with no value). Over amorphous materials of all sorts, they were 1% high and 2% for 50 bond lengths, and 1% high and 13% for 53 coordination numbers. No formation energy or thermal conductivity was compared.", "properties": {"density": {"bar": "met", "least_change_taken_as_resolved": "12%"}, "Young's modulus": {"bar": "missed, with an error in a change of 21% (23% among films), against a bar of 11% and 64% for predicting no change", "least_change_taken_as_resolved": "26%"}, "refractive index": {"bar": "missed, with an error in a change of 4.1% among films, against a bar of 3.5% and 19% for predicting no change", "least_change_taken_as_resolved": "7%"}, "dielectric constant κ": {"bar": "missed, with an error in a change of 37% (45% among films), against a bar of 15% and 90% for predicting no change", "least_change_taken_as_resolved": "57%"}, "Tauc gap": {"bar": "missed, with an error in a change of 23%, against a bar of 9% and 39% for predicting no change", "least_change_taken_as_resolved": "26%"}, "mean bond length": {"bar": "missed, with an error in a change of 2.7% among films, against a bar of 2% and 22% for predicting no change", "least_change_taken_as_resolved": "4%"}, "mean coordination number": {"bar": "missed, with an error in a change of 13% (15% among films), against a bar of 10% and 69% for predicting no change", "least_change_taken_as_resolved": "17%"}}}, "atoms_in_the_cell": {"Al": 12, "Hf": 11, "La": 10, "O": 64, "Y": 6}, "density_g_per_cm3": 6.365, "youngs_modulus_gpa": 105.759, "mean_coordination": 6.051, "mean_bond_length_angstrom": 2.193, "formation_energy_ev_per_atom": -3.621, "static_dielectric_constant": 17.803, "refractive_index": 1.967, "tauc_gap_ev": 5.725, "bulk_modulus_gpa": 99.945, "shear_modulus_gpa": 39.95, "electronic_dielectric_constant": 3.77, "hse06_gap_between_levels_at_gamma_ev": 5.377, "failures": [], "structure_from_the_learned_potential": {"cubic_cell_side_angstrom": 11.124, "positions_angstrom": {"Al": [[8.822, 4.476, 5.259], [0.927, 10.537, 10.574], [6.717, 3.94, 6.917], [3.898, 0.725, 8.553], [3.986, 7.054, 3.077], [8.864, 2.069, 3.847], [5.863, 2.909, 9.525], [3.534, 4.991, 10.267], [9.802, 10.32, 4.823], [4.982, 4.772, 1.295], [10.065, 1.344, 6.712], [0.689, 5.847, 0.122]], "Hf": [[6.704, 7.518, 0.739], [9.429, 0.603, 9.457], [6.096, 10.592, 10.481], [3.765, 4.356, 7.417], [3.328, 1.203, 0.675], [6.058, 6.713, 8.893], [1.647, 6.899, 5.069], [8.663, 10.703, 1.651], [2.909, 1.186, 5.573], [7.655, 2.726, 1.247], [10.767, 2.816, 0.91]], "La": [[7.193, 8.076, 4.081], [9.018, 4.143, 9.362], [10.212, 6.08, 2.767], [5.334, 0.053, 3.356], [4.175, 8.894, 6.696], [1.406, 6.683, 8.36], [9.714, 8.08, 10.485], [3.276, 8.495, 0.155], [9.154, 7.004, 6.897], [1.275, 9.795, 3.12]], "O": [[2.366, 4.388, 8.994], [7.187, 2.015, 3.264], [0.327, 10.475, 5.37], [4.171, 2.016, 2.355], [0.086, 3.303, 10.196], [0.657, 4.601, 1.366], [7.719, 10.751, 9.25], [1.483, 9.061, 9.76], [9.216, 0.951, 5.161], [4.128, 6.679, 8.204], [5.073, 6.087, 0.095], [10.455, 8.279, 8.26], [1.217, 5.254, 3.905], [6.706, 2.64, 8.038], [4.563, 10.667, 0.816], [7.384, 10.106, 3.026], [4.928, 4.415, 9.171], [9.199, 4.08, 1.328], [0.317, 0.35, 9.191], [5.899, 9.77, 5.409], [2.746, 7.982, 2.276], [3.469, 2.313, 7.56], [3.09, 10.782, 4.317], [9.558, 2.182, 8.191], [5.032, 1.445, 10.056], [0.346, 7.844, 3.965], [2.339, 5.196, 6.407], [8.559, 6.109, 4.714], [4.094, 5.265, 2.793], [8.213, 7.248, 2.004], [0.608, 1.975, 6.664], [9.155, 2.007, 10.856], [8.726, 9.134, 5.59], [3.694, 3.82, 0.481], [2.637, 0.943, 9.855], [2.153, 2.741, 4.566], [10.732, 5.923, 9.813], [5.477, 7.735, 2.391], [7.107, 0.726, 0.794], [9.858, 3.541, 4.179], [9.448, 1.541, 2.215], [0.14, 6.287, 6.298], [9.6, 10.908, 7.438], [11.113, 7.239, 0.958], [6.76, 8.111, 7.649], [7.644, 9.333, 0.39], [7.238, 5.403, 7.813], [10.235, 10.445, 0.033], [6.985, 3.536, 10.667], [1.962, 10.607, 0.873], [5.22, 4.414, 6.088], [10.004, 10.13, 3.074], [2.821, 10.989, 7.258], [7.443, 3.473, 5.382], [1.495, 2.031, 1.388], [6.377, 4.144, 2.075], [4.784, 1.599, 5.11], [5.169, 10.57, 8.47], [2.334, 6.262, 10.731], [1.933, 8.254, 6.684], [3.699, 7.351, 4.78], [5.545, 8.526, 10.325], [9.618, 4.45, 6.806], [7.671, 6.688, 10.238]], "Y": [[2.361, 3.742, 2.603], [7.313, 10.219, 7.109], [0.573, 4.015, 5.619], [0.67, 9.941, 7.461], [5.577, 3.378, 4.07], [1.335, 2.358, 8.774]]}}, "structure_relaxed_by_dft": {"cubic_cell_side_angstrom": 11.094, "positions_angstrom": {"Al": [[8.788, 4.462, 5.243], [1.037, 10.57, 10.487], [6.714, 3.861, 6.894], [3.855, 0.719, 8.547], [3.981, 7.01, 3.079], [8.783, 2.088, 3.865], [5.824, 2.88, 9.492], [3.523, 4.968, 10.219], [9.765, 10.307, 4.795], [4.983, 4.73, 1.27], [10.042, 1.357, 6.685], [0.687, 5.817, 0.127]], "Hf": [[6.698, 7.476, 0.727], [9.411, 0.6, 9.432], [6.075, 10.544, 10.457], [3.75, 4.354, 7.376], [3.352, 1.225, 0.684], [6.038, 6.634, 8.877], [1.658, 6.897, 5.06], [8.639, 10.694, 1.624], [2.877, 1.184, 5.569], [7.628, 2.734, 1.246], [10.733, 2.806, 0.933]], "La": [[7.155, 8.045, 4.074], [8.993, 4.146, 9.401], [10.185, 6.088, 2.769], [5.318, 0.042, 3.359], [4.187, 8.859, 6.713], [1.415, 6.693, 8.348], [9.705, 8.096, 10.476], [3.267, 8.457, 0.192], [9.128, 6.968, 6.906], [1.259, 9.777, 3.094]], "O": [[2.349, 4.38, 8.948], [7.121, 1.99, 3.239], [0.32, 10.488, 5.342], [4.185, 2.052, 2.359], [0.104, 3.298, 10.2], [0.64, 4.591, 1.384], [7.702, 10.703, 9.233], [1.549, 9.05, 9.696], [9.181, 0.955, 5.143], [4.095, 6.635, 8.198], [5.069, 6.04, 0.056], [10.407, 8.291, 8.25], [1.209, 5.26, 3.892], [6.68, 2.562, 8.02], [4.569, 10.647, 0.844], [7.368, 10.072, 3.006], [4.916, 4.392, 9.119], [9.164, 4.108, 1.24], [0.315, 0.337, 9.112], [5.882, 9.735, 5.399], [2.71, 7.92, 2.314], [3.448, 2.301, 7.556], [3.056, 10.766, 4.285], [9.63, 2.203, 8.19], [4.95, 1.453, 10.046], [0.317, 7.84, 3.986], [2.34, 5.216, 6.367], [8.506, 6.096, 4.714], [4.091, 5.235, 2.766], [8.204, 7.253, 2.004], [0.631, 1.959, 6.601], [9.123, 2.008, 10.826], [8.712, 9.101, 5.571], [3.695, 3.777, 0.449], [2.564, 0.883, 9.855], [2.19, 2.776, 4.562], [10.706, 5.912, 9.784], [5.448, 7.695, 2.357], [7.086, 0.738, 0.77], [9.822, 3.556, 4.137], [9.388, 1.579, 2.22], [0.148, 6.282, 6.301], [9.545, 10.906, 7.408], [0.014, 7.234, 0.948], [6.709, 8.056, 7.627], [7.629, 9.299, 0.39], [7.216, 5.334, 7.796], [10.24, 10.456, 0.016], [6.918, 3.523, 10.646], [1.982, 10.561, 0.885], [5.23, 4.387, 6.065], [9.978, 10.143, 3.046], [2.812, 10.954, 7.246], [7.444, 3.403, 5.35], [1.5, 2.023, 1.394], [6.384, 4.168, 2.088], [4.763, 1.582, 5.126], [5.131, 10.539, 8.49], [2.335, 6.226, 10.717], [1.942, 8.254, 6.644], [3.73, 7.306, 4.782], [5.522, 8.489, 10.317], [9.592, 4.429, 6.78], [7.672, 6.656, 10.191]], "Y": [[2.349, 3.751, 2.599], [7.314, 10.173, 7.092], [0.572, 4.022, 5.599], [0.662, 9.916, 7.414], [5.518, 3.35, 4.047], [1.285, 2.358, 8.733]]}}, "run_times": ["melt and quench on the learned potential PET-MAD-S 1.6 (with VASP's single points, to correct its pressure), 6 runs (98 to 103 atoms): 7,293 to 8,523 s each on 4 vCPUs (AMD EPYC).", "r²SCAN+rVV10 relaxation in VASP, 6 runs (98 to 103 atoms): 400 to 945 s each on 16 vCPUs (AMD EPYC, Intel Xeon).", "r²SCAN response to a field in VASP, 4 runs (100 to 103 atoms): 1,163 to 4,475 s each on 16 vCPUs (AMD EPYC, Intel Xeon).", "r²SCAN+rVV10 force constants in VASP, 4 runs (100 to 103 atoms): 580 to 1,592 s each on 16 vCPUs (AMD EPYC).", "r²SCAN+rVV10 elastic constants in VASP, 6 runs (98 to 103 atoms): 1,276 to 3,318 s each on 16 vCPUs (AMD EPYC, Intel Xeon).", "HSE06 levels in VASP, 4 runs (100 to 103 atoms): 330 to 395 s each on 16 vCPUs (AMD EPYC, Intel Xeon).", "r²SCAN optical spectrum in VASP, 4 runs (100 to 103 atoms): 785 to 1,148 s each on 16 vCPUs (AMD EPYC, Intel Xeon)."]}